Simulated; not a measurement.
{"formula": "Tb2CoGe2", "space_group": "C2/m", "property": "altermagnetism and spin splitting", "method": {"name": "r²SCAN", "program": "our DFT code", "known_error": "Its classing of a given order agreed with a second analysis for all 137 antiferromagnets in our tests, so it is as sure as the calculated order and structure."}, "notes": ["In the calculated order, spins are opposed in half of the Co–Co pairs at 3.72 Å and in all at 4.17 Å. The real crystal's pattern can be another.", "The class leaves out the moments of the 4f electrons that are held in the core, and so holds only while those have no order of their own.", "The remaining notes are on the crystal's structure and ground state.", "Tb is calculated as trivalent, with its 4f electrons held in the core, so their moment and levels are left out. Its PAW file is pslibrary's, regenerated with an added f projector that was set by agreement with VASP.", "r²SCAN puts the magnetic metals Cr, Fe and Co too low in energy beside many of their compounds, so one that has been made can seem unstable, most of all where that element is among its competing phases.", "r²SCAN can give a metal moments that are too large, or that the real one lacks, and can choose the wrong order."], "caution": "The crystal's structure or ground state is in some doubt; see the notes after the results.", "values": {"is_altermagnet_without_4f_moments": false, "largest_spin_moment_within_a_sphere_without_4f_moments_μB": 1.12}, "structure": {"cell": {"a": 10.523, "b": 4.168, "c": 10.246, "beta": 117.39}, "sites": [["Tb", "4i", 0.0073, 0, 0.3328], ["Tb", "4i", 0.1902, 0, 0.1156], ["Co", "4i", 0.2755, 0, 0.6608], ["Ge", "4i", 0.34, 0, 0.4392], ["Ge", "4i", 0.4862, 0, 0.1198]], "relaxed_in": "r²SCAN", "starting_structure": "a calculated one from the Materials Project"}, "ground_state": {"method": "r²SCAN", "program": "our DFT code", "energy_above_hull_meV_per_atom": 26, "magnetic_order_without_4f_moments": "antiferromagnetic"}, "notes_on_the_results": {"notes": ["It isn't an altermagnet, since a translation takes one spin's atoms to the other's, which makes the two spins' bands the same at every k-point. None of the orders that were searched is one.", "The remaining notes are on the crystal's structure and ground state.", "Started from a learned potential's guess instead, DFT relaxes the crystal into another form, with space group C2/m and 19.90 Å³ per atom, which is 9 meV per atom lower, and which the energy above the hull doesn't count.", "Learned potentials relaxed some other structures of this formula and put them higher, and DFT didn't calculate them, so one may still be lower."]}}